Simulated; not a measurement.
{"formula": "PbZr3O4F6", "space_group": "Fm-3m", "property": "dielectric response", "method": {"name": "r²SCAN perturbation theory, at 0 K", "program": "dft", "known_error": "In our tests of r²SCAN on salts of Pb or Bi, without spin–orbit coupling, the static permittivity was typically 17% from the measured one and up to 68% (12 crystals), and no electronic permittivity under 10 was compared with a measurement."}, "notes": ["The indices and the reflectance, at normal incidence, hold well below the gap and above the vibrations, and the polarisability is by Clausius and Mossotti's relation.", "Tensors have x along a and y in the plane of a and b, and a Born tensor is that of the atom at its site's listed position, with a row for each direction of the field.", "The listed frequencies are harmonic, at Γ and transverse, with each degenerate set given once. Stability away from Γ wasn't calculated.", "The remaining notes are on the crystal's structure and ground state.", "The gap in r²SCAN is typically 20 to 30% too narrow, by our tests.", "With spin–orbit coupling a gap in r²SCAN is usually too narrow, so it needn't be nearer the real one than the gap without."], "structure": {"cell": {"a": 10.947}, "sites": [["Pb", "8c", 0.25, 0.25, 0.25], ["Zr", "24e", 0.2769, 0, 0], ["O", "32f", 0.3841, 0.3841, 0.3841], ["F", "48h", 0, 0.164, 0.164]], "relaxed_in": "r²SCAN", "starting_structure": "a calculated one from the Materials Project"}, "values": {"static_permittivity": 23.0, "electronic_permittivity": 3.99, "ionic_permittivity": 19.0, "refractive_index": 2.0, "principal_refractive_indices": [1.997, 1.997, 1.997], "birefringence": 0.0, "reflectance_below_the_gap": 0.111, "electronic_polarisability_Å3_per_formula_unit": 19.5, "static_permittivity_tensor": [[23.0, 0, 0], [0, 23.0, 0], [0, 0, 23.0]], "electronic_permittivity_tensor": [[3.99, 0, 0], [0, 3.99, 0], [0, 0, 3.99]], "born_charges_e": [{"site": "Pb", "mean": 3.41}, {"site": "Zr", "mean": 5.1, "tensor": [[4.96, 0, 0], [0, 5.16, 0], [0, 0, 5.16]]}, {"site": "O", "mean": -2.34, "tensor": [[-2.34, -0.09, -0.09], [-0.09, -2.34, -0.09], [-0.09, -0.09, -2.34]]}, {"site": "F", "mean": -1.56, "tensor": [[-1.02, 0, 0], [0, -1.82, 0.99], [0, 0.99, -1.82]]}], "infrared_active_frequencies_cm-1": [67, 203, 300, 332, 374, 464, 613], "permittivity_that_each_adds": [8.54, 5.2, 0.04, 0.34, 4.77, 0.0, 0.08], "other_optical_frequencies_cm-1": [55, 123, 149, 173, 181, 197, 219, 219, 224, 224, 303, 309, 316, 348, 353, 370, 377, 395, 401, 421, 421, 429, 535, 557, 564, 664], "highest_polar_longitudinal_frequency_cm-1": 644}, "ground_state": {"method": "r²SCAN", "program": "dft", "energy_above_hull_meV_per_atom": 0, "magnetic_order": "none"}, "notes_on_the_results": {"notes": ["Of the 19.0 that the ions add to the mean permittivity, 8.54 comes from the vibration at 67 cm⁻¹ (kinetic energy 66% Pb, 16% Zr and 14% F), 5.20 from that at 203 cm⁻¹ (63% F and 36% Zr) and 4.77 from that at 374 cm⁻¹ (35% F, 34% O and 31% Zr). The polar vibrations' mean frequency, weighted by what each adds and taken over inverse squares, is 96 cm⁻¹.", "The lowest optical vibration's kinetic energy is 97% Pb, and the highest one's 87% O and 11% F.", "The structure's symmetry forbids piezoelectricity."]}, "run_times": {"this_property": ["r²SCAN DFPT Γ-point phonons, permittivity and Born charges with their ground state (28 atoms, 3×3×3 k-mesh, further k-points of its own for the field's response): 34 s on 16 vCPUs (AMD EPYC)."]}}